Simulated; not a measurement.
{"formula": "Sr2SF2", "space_group": "P-3m1", "property": "electric field gradients and quadrupole couplings", "method": {"name": "r²SCAN", "program": "dft", "known_error": "In our tests on 74 crystals, 83 quadrupole couplings of various elements lay typically 10% from the measured ones, and within 25% four times in five, though small ones can be far off."}, "notes": ["The gradients are for atoms at rest. Vzz is the tensor's principal value of largest size. A coupling is the size of eQVzz/h, for the isotope's tabulated quadrupole moment Q (Stone, IAEA, INDC(NDS)-0833, 2021).", "The remaining notes are on the crystal's structure and ground state.", "The gap in r²SCAN is typically 20 to 30% too narrow, by our tests."], "values": {"sites": {"Sr": {"Vzz_1e21_V_per_m2": -1.57, "asymmetry": 0.0, "isotope": "87Sr", "quadrupole_coupling_size_MHz": 11.6, "highest_NQR_line_MHz": 1.94}, "S": {"Vzz_1e21_V_per_m2": 1.29, "asymmetry": 0.0, "Vzz_axis": "along c", "isotope": "33S", "quadrupole_coupling_size_MHz": 2.16, "highest_NQR_line_MHz": 1.08}, "F": {"Vzz_1e21_V_per_m2": -0.92, "asymmetry": 0.0}}}, "structure": {"cell": {"a": 4.163, "c": 6.891}, "sites": [["Sr", "2d", "1/3", "2/3", 0.2573], ["S", "1a", 0, 0, 0], ["F", "2d", "1/3", "2/3", 0.6189]], "relaxed_in": "r²SCAN", "starting_structure": "a calculated one, made by putting other elements into a structure from the Materials Project or the Crystallography Open Database and relaxing it with the learned potential PET-OMat"}, "ground_state": {"method": "r²SCAN", "program": "dft", "energy_above_hull_meV_per_atom": 27, "magnetic_order": "none"}, "notes_on_the_results": {"notes": ["By Löwdin's projections, S's p orbital along the axis of Vzz holds 1.61 electrons, and the two across it 1.63 each on average. These counts move charge from anions to cations, so they compare only between sites with like neighbours, and to about 0.03 electron. In our tests an imbalance of under 0.2 electron followed the gradient poorly."]}, "run_times": {"this_property": ["r²SCAN single point with electric field gradients (5 atoms, 450 k-points): 5 s on 4 vCPUs (AMD EPYC).", "r²SCAN single point (5 atoms, 450 k-points): 5 s on 4 vCPUs (AMD EPYC).", "Together these used 40 vCPU-seconds."]}}